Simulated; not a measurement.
{"formula": "BaNi2Si2", "space_group": "Cmcm", "property": "phonon spectrum", "method": {"name": "harmonic phonons by finite displacements in r²SCAN", "program": "The DFT code for the forces and phonopy 4.13 for the interpolation, with our own scripts for the force constants and sums", "known_error": "In our tests on crystals that r²SCAN makes metals without moments, the entropy at 298 K was typically 2% from the measured one and at worst 13% too low (13 crystals), the highest optical frequency at Γ, without any longitudinal shift, typically 4% and at worst 14% (14), and the zone's boundary wasn't tested."}, "notes": ["The force constants are from frozen waves at 8 distinct wavevectors, on a superlattice that is at least 10 Å across. The softest waves were calculated again with more k-points.", "The electrons are smeared by 0.15 eV, which weakens any anomaly that comes from the Fermi surface.", "The sums over the modes are given whether or not the crystal survives to each temperature, and leave out anharmonicity, thermal expansion and the electrons' part.", "The k-points can move a metal's low modes far: in our tests a denser mesh raised one by half in one metal, and made a large imaginary one real in another.", "An instability that the Fermi surface causes between the calculated wavevectors could be missed, as could a weak one to a uniform strain.", "The Debye temperature is that of a Debye spectrum with the same mean frequency, and can lie far from the usual one, which rests on the sound waves.", "The dispersion's lines are in the reciprocal axes of the conventional cell, and run from Γ up to the wave that doubles the primitive cell. A point with * is interpolated, which is least sure for the lowest branches, and can make a real mode imaginary.", "Wavevectors q are in the reciprocal axes of the conventional cell."], "structure": {"cell": {"a": 6.45, "b": 5.326, "c": 11.484}, "sites": [["Ba", "4c", 0, 0.2029, 0.25], ["Ni", "8e", 0.204, 0, 0], ["Si", "8f", 0, 0.3113, 0.565]], "relaxed_in": "r²SCAN", "starting_structure": "a measured one from the Crystallography Open Database"}, "values": {"has_imaginary_modes": false, "highest_frequency_cm-1": 417, "optical_frequencies_at_gamma_cm-1": [37, 39, 50, 75, 80, 99, 103, 112, 132, 144, 146, 191, 194, 212, 213, 224, 226, 273, 291, 377, 380, 385, 388, 391, 393, 410, 411], "frequencies_at_zone_boundary_cm-1": {"q = (0, 0, 1/2)": [23, 23, 42, 42, 47, 47, 59, 59, 103, 103, 125, 125, 146, 146, 193, 193, 211, 211, 225, 225, 285, 285, 379, 379, 386, 386, 392, 392, 411, 411], "q = (1/2, 1/2, 0)": [49, 53, 81, 82, 84, 93, 119, 121, 122, 125, 135, 138, 140, 144, 198, 202, 204, 206, 245, 246, 287, 295, 367, 367, 370, 371, 400, 400, 407, 407], "q = (1/2, 1/2, 1/2)": [51, 51, 79, 79, 92, 92, 116, 116, 125, 125, 136, 136, 142, 142, 199, 199, 204, 204, 245, 245, 291, 291, 367, 367, 370, 370, 400, 400, 407, 407], "q = (1, 0, 0)": [69, 75, 77, 95, 98, 98, 112, 113, 144, 146, 164, 170, 197, 202, 205, 206, 217, 217, 225, 233, 308, 318, 358, 361, 369, 370, 387, 387, 416, 417], "q = (1, 0, 1/2)": [72, 72, 89, 89, 96, 96, 113, 113, 145, 145, 167, 167, 199, 199, 205, 205, 217, 217, 228, 228, 314, 314, 359, 359, 369, 369, 387, 387, 417, 417]}, "dispersion_cm-1": {"(ζ, 0, 0)": {"ζ = 0": [0, 0, 0, 37, 39, 50, 75, 80, 99, 103, 112, 132, 144, 146, 191, 194, 212, 213, 224, 226, 273, 291, 377, 380, 385, 388, 391, 393, 410, 411], "ζ = 1/2*": [45, 51, 60, 78, 90, 93, 98, 122, 131, 135, 151, 152, 156, 159, 190, 190, 224, 226, 234, 234, 272, 286, 366, 368, 381, 382, 395, 397, 407, 407], "ζ = 1": [69, 75, 77, 95, 98, 98, 112, 113, 144, 146, 164, 170, 197, 202, 205, 206, 217, 217, 225, 233, 308, 318, 358, 361, 369, 370, 387, 387, 416, 417]}, "(0, ζ, 0)": {"ζ = 0": [0, 0, 0, 37, 39, 50, 75, 80, 99, 103, 112, 132, 144, 146, 191, 194, 212, 213, 224, 226, 273, 291, 377, 380, 385, 388, 391, 393, 410, 411], "ζ = 1/2*": [55, 60, 73, 83, 90, 94, 115, 117, 120, 123, 135, 140, 154, 154, 204, 205, 206, 207, 221, 222, 287, 296, 365, 367, 371, 372, 396, 397, 412, 412], "ζ = 1": [69, 75, 77, 95, 98, 98, 112, 113, 144, 146, 164, 170, 197, 202, 205, 206, 217, 217, 225, 233, 308, 318, 358, 361, 369, 370, 387, 387, 416, 417]}, "(0, 0, ζ)": {"ζ = 0": [0, 0, 0, 37, 39, 50, 75, 80, 99, 103, 112, 132, 144, 146, 191, 194, 212, 213, 224, 226, 273, 291, 377, 380, 385, 388, 391, 393, 410, 411], "ζ = 1/4*": [12, 21, 31, 32, 43, 50, 61, 83, 92, 110, 115, 130, 145, 146, 192, 193, 211, 211, 224, 226, 278, 290, 378, 380, 385, 387, 392, 393, 411, 411], "ζ = 1/2": [23, 23, 42, 42, 47, 47, 59, 59, 103, 103, 125, 125, 146, 146, 193, 193, 211, 211, 225, 225, 285, 285, 379, 379, 386, 386, 392, 392, 411, 411]}}, "density_of_states": {"bin_width_cm-1": 25, "percent_of_modes": [0, 3, 8, 10, 10, 9, 5, 6, 9, 6, 0, 5, 1, 0, 10, 10, 7]}, "mean_frequency_cm-1": 215, "mean_frequency_by_element_cm-1": {"Ba": 81, "Ni": 195, "Si": 302}, "debye_temperature_of_the_mean_frequency_K": 412, "widest_gap_cm-1": 40, "branch_groups": [{"branches": 20, "range_cm-1": [0, 246], "kinetic_energy_percent": {"Ni": 50, "Ba": 30, "Si": 20}}, {"branches": 2, "range_cm-1": [269, 318], "kinetic_energy_percent": {"Si": 71, "Ni": 29}}, {"branches": 6, "range_cm-1": [358, 400], "kinetic_energy_percent": {"Si": 81, "Ni": 19}}, {"branches": 2, "range_cm-1": [407, 417], "kinetic_energy_percent": {"Si": 86, "Ni": 13}}], "zero_point_energy_meV_per_atom": 40.0, "vibrational_free_energy_meV_per_atom": {"50 K": 39, "100 K": 36, "200 K": 19, "298 K": -7, "600 K": -130, "1000 K": -351}, "vibrational_entropy_J_per_K_mol_atoms": {"50 K": 3.4, "100 K": 10.0, "200 K": 21.6, "298 K": 30.1, "600 K": 46.5, "1000 K": 59.0}, "isochoric_heat_capacity_J_per_K_mol_atoms": {"50 K": 6.3, "100 K": 13.1, "200 K": 19.9, "298 K": 22.4, "600 K": 24.2, "1000 K": 24.7}, "isochoric_specific_heat_at_298_K_J_per_g_K": 0.36, "mean_on_site_force_constant_N_per_m": {"Ba": 60, "Ni": 159, "Si": 169}, "rms_displacement_along_one_axis_at_298_K_Å": {"Ba": 0.108, "Ni": 0.084, "Si": 0.085}, "rms_displacement_along_one_axis_at_0_K_Å": {"Ba": 0.042, "Ni": 0.043, "Si": 0.05}, "rms_displacement_by_axis_at_298_K_Å": {"Ba": {"a": 0.137, "b": 0.091, "c": 0.09}, "Ni": {"a": 0.07, "b": 0.075, "c": 0.103}, "Si": {"a": 0.077, "b": 0.072, "c": 0.102}}}, "ground_state": {"method": "r²SCAN", "program": "dft", "energy_above_hull_meV_per_atom": 0, "magnetic_order": "none"}, "notes_on_the_results": {"notes": ["The zone's boundary is listed only where a wave doubles the cell. The softest mode there has 47% of its kinetic energy on Ba, 36% on Ni and 17% on Si, and moves the atoms mostly along a."]}, "run_times": {"this_property": ["r²SCAN single point (10 atoms, 512 k-points): 40 s on 4 vCPUs (AMD EPYC).", "r²SCAN single point, 65 runs: from 27 s (10 atoms, 512 k-points) to 5.4 min (40 atoms, 128 k-points) on 16 vCPUs (AMD EPYC), summing to 1.7 h.", "phonopy, phonon spectrum and thermal properties from given force constants (10 atoms): 1 s on 4 vCPUs (AMD EPYC).", "phonopy, phonon density of states from given force constants (10 atoms): 1 s on 4 vCPUs (AMD EPYC).", "phonopy, phonon dispersion from given force constants (10 atoms): 2 s on 4 vCPUs (AMD EPYC).", "Together these used 28 vCPU-hours."]}}